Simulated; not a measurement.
{"formula": "SrMoO4", "space_group": "I4_1/a", "property": "point defect", "of": {"defect": "N on O's site"}, "method": {"name": "r²SCAN supercell at one k-point, searched from several starting structures in PBEsol, relaxed in VASP, given its energies by single points in our DFT code, corrected for its size, and set against HSE06's band edges", "program": "VASP 6.6.1 for the supercells' structures, with our DFT code for their energies, our DFT code for the band edges and the permittivity, and pydefect 0.10.1 for the correction", "known_error": "Twenty-four acceptors' levels were 0.26 eV from measured ones on average, and mostly too deep; formation energies were 0.5 eV off for Schottky and Frenkel pairs, nearly all in halides, and a like calculation of neutral oxygen vacancies was 0.8 eV off. All those tests but the oxygen vacancies' had VASP's energies for the supercells, and not our DFT code's. The cells weren't relaxed again in our DFT code, which would usually change the energies only slightly. A capture's relaxation and emission peak are more sensitive to that."}, "notes": ["Charges from +3 to −1 were calculated, in a supercell of 60 atoms whose images lie 10.4 Å apart. There, at one mean-value k-point, away from Γ, VASP relaxed 14 defect structures with PBEsol, and then, with r²SCAN, the best at each charge that the defect held. A relaxation stops, often at its first step in the second functional, once it is predicted to gain under 4 meV more in the first or 8 meV in the second, and that gain is counted. One that runs out of steps may have up to 50 meV left. The size correction (after Kumagai and Oba) uses a static permittivity of 7.9 to 9.9 by axis.", "The remaining notes are on the crystal's structure and ground state.", "In a wide-gap oxide of Ti, V, Nb, Ta, Mo or W, the gap in r²SCAN is typically 0 to 15% below the measured edge of absorption, by our tests."], "caution": "The crystal's structure or ground state is in some doubt; see the notes after the results.", "structure": {"origin_choice": 2, "cell": {"a": 5.411, "c": 11.984}, "sites": [["Sr", "4a", 0, 0.25, 0.125], ["Mo", "4b", 0, 0.25, 0.625], ["O", "16f", 0.1379, 0.0137, 0.7065]], "relaxed_in": "r²SCAN", "starting_structure": "a measured one from the Crystallography Open Database"}, "values": {"host_band_gap_eV": 5.25, "stable_charges": [3, 2, 1, 0, -1], "further_charges_may_be_stable": true, "transition_levels": [{"charges": "+3/+2", "above_valence_band_eV": null, "below_conduction_band_eV": null}, {"charges": "+2/+1", "above_valence_band_eV": null, "below_conduction_band_eV": null}, {"charges": "+1/0", "above_valence_band_eV": null, "below_conduction_band_eV": null}, {"charges": "0/-1", "above_valence_band_eV": 2.44, "below_conduction_band_eV": 2.81}], "formation_energy_with_fermi_level_at_valence_band_top_eV": {"+3": null, "+2": null, "+1": null, "0": 2.76, "-1": 5.2}, "formation_energy_with_fermi_level_in_mid_gap_eV": 2.58, "growth_for_these_energies": {"favours_the_defect": "most", "chemical_potentials_from_elements_at_0_K_eV": {"N": -1.03, "O": -3.42}, "in_equilibrium_with": ["N₂ gas at 1000 K and 1 bar", "solid Sr₂Mo₂O₅N from OQMD"]}, "unpaired_electrons": {"+3": null, "+2": null, "+1": null, "0": 1, "-1": 0}, "capture_of_a_carrier": {"charge_before": 0, "captures": "electron", "zero_phonon_line_eV": 2.81, "relaxation_energy_eV": null, "mean_phonon_energy_meV": null, "huang_rhys_factor": null, "classical_barrier_to_nonradiative_capture_eV": null, "emission_peak_if_radiative_eV": null, "emission_width_at_300_K_eV": null}}, "ground_state": {"method": "r²SCAN", "program": "our DFT code", "energy_above_hull_meV_per_atom": 0, "magnetic_order": "none"}, "notes_on_the_results": {"notes": ["Aligned by the mean electrostatic potential, HSE06's valence-band top lies 0.71 eV below r²SCAN's, and its conduction-band bottom 0.38 eV above r²SCAN's, whose gap is 4.15 eV with the supercell's settings. Unless it is said below, a deep level stays put while those edges move, so its depth changes by that edge's shift.", "The formation energies and levels are from single points in our DFT code with r²SCAN, at the same k-point, on the structures that VASP relaxed: the perfect cell's and the defect's at charges of +3, +2, +1, 0 and −1. The elements' energies are our DFT code's too, as the chemical potentials are. The structures, the spins, the orbitals that decide which states count and the relaxation that follows a capture are VASP's. So are r²SCAN's own gap and band edges above, and the energy by which the perfect crystal traps a carrier, which therefore compares only roughly with the energies here.", "At a charge of −1, it has 1 Mo at 1.73 Å, where O had 1 Mo at 1.77 Å. At a charge of 0, with one unpaired electron and 61% of the atoms' spin on one N, it has 1 Mo at 1.82 Å and 1 Sr at 2.63 Å, where O had 1 Mo at 1.77 Å and 1 Sr at 2.58 Å. At a charge of +1, it has 1 O at 1.45 Å and 1 Mo at 1.92 Å, where O had 1 Mo at 1.77 Å, and lies 0.5 Å off the site, and one O atom has moved 1.1 Å towards the defect's site. At a charge of +2, with one unpaired electron and 81% of the atoms' spin on one N and one O, it has 1 O at 1.31 Å, where O had 1 Mo at 1.77 Å, and lies 0.5 Å off the site, and one O atom has moved 1.2 Å towards the defect's site. At a charge of +3, it has 2 O at 1.42 Å, where O had 1 Mo at 1.77 Å, and lies 1.5 Å off the site, and one Mo atom has moved 0.8 Å away from the defect's site.", "At a charge of 0 the defect can capture an electron from the conduction-band bottom, which frees 2.81 eV. The energy that the atoms then give to phonons is too sensitive to the small forces that were left on the initial structure, so it isn't given, and nor is what follows from it. Any error in HSE06's gap passes into these energies. The electron is taken from its band's edge, though by this method it first traps itself in this crystal, by 0.76 eV, which would lower the zero-phonon line by as much.", "N₂ and O₂ are taken as no richer than at 1000 K and 1 bar, and all else is at 0 K. With the Fermi level near enough to the valence-band top, or less than 0.04 eV below the conduction-band bottom, its energy may be below zero, and if so it would form until it had pushed the Fermi level back.", "The size correction reaches 1.6 eV, so the energy at a charge of +3 is less sure. The charge +1 came out stable by no more than this method's error, so it may not be stable at all. No charge more positive than +3 was calculated, though it may reach one, so a level may be missing, and the formation energy too high. Only the nearest neighbours are listed, so longer bonds may be left out. In such a compound of Mo, HSE06's gap may be too wide as well as too narrow, and the levels' depths err with it. The edges' error also passes into the formation energies of charged states, and of those with a shallow or localised carrier.", "At one or more charges, the potentials at the distant atoms, on which the correction for the supercell's size is aligned, disagree among themselves. So that correction is unusually uncertain there, and the values that it's likeliest to spoil aren't given.", "With two or more holes, this defect may have a lower structure than the search found, since the atoms around it can then bond or move in more ways than were tried. So the values that this is likeliest to change aren't given, and the others are for the structures that were found.", "The remaining notes are on the crystal's structure and ground state.", "Learned potentials relaxed some other structures of this formula and put them higher, and DFT didn't calculate them, so one may still be lower."]}, "run_times": {"this_property": ["Our DFT code, r²SCAN single point, 7 runs: from 3 s (12 atoms, 75 k-points) to 75 s (60 atoms, 1 k-point, spin-polarised, charged cell) on 4 vCPUs, summing to 4.8 min.", "Our DFT code, HSE06 single point with band energies (12 atoms, 32 k-points, bands at 1 k-point): 15 s on 16 vCPUs (AMD EPYC).", "Our DFT code, r²SCAN single point with band energies (12 atoms, 128 k-points, bands at 4 k-points): 11 s on 4 vCPUs (AMD EPYC).", "Our DFT code, r²SCAN DFPT Γ-point phonons, permittivity and Born charges with their ground state (12 atoms, 75 k-points, 75-point k-mesh for the density and further k-points of its own for the field's response): 11 s on 16 vCPUs (AMD EPYC).", "pydefect, finite-size charge corrections, 17 runs: 2 to 3 s each on 4 vCPUs (Intel Xeon), summing to 35 s.", "Its runs, timed or not, include those on the perfect crystal, and any on an element, but not those behind its hull of competing phases."]}}